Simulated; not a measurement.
{"property": "formation energy and charge levels of a defect in a 2D semiconductor or insulator", "host": "monolayer ZrSe₂ (1T)", "formula": "ZrSe2", "defect": "a vacancy on a site of Zr", "symbol": "v_Zr", "series": ["Atoms on a site of Zr, in monolayer ZrSe₂, with what is put in changing", "Monolayers with a vacancy on the site of a cation, with the host changing"], "method": "Plane-wave PAW DFT in our DFT code, on a free-standing monolayer that repeats only in its plane, with no symmetry and no vibrations. r²SCAN+rVV10 made 83 rough relaxations in a cell of 36 sites at one k-point, from different sites, remade bonds, random moves and net spins, and from the lowest neutral shapes among 120 relaxations in the learned potential PET-MAD and in another. r²SCAN+rVV10 relaxed the lowest few at each charge in the main cell of 108 sites at Γ, and HSE06, which has no dispersion here, relaxed the lowest few of those, and each charge's shape at the next. r²SCAN+rVV10 also tried HSE06's lowest. rev-vdW-DF2 relaxed only r²SCAN+rVV10's lowest, or failing that HSE06's. Each of these three functionals has its own lattice, which is held. Forces were brought under 0.025 eV/Å. The charges from −2 to +2 were tried. The screened hybrid is a single point on HSE06's structure. It is r²SCAN with a share of exact exchange that follows the sheet's calculated screening, from 7% at short range to 100% at long range. Spin–orbit coupling is only in the values that name it, which are single points with any moment along the normal. Each listed charge's lowest state in the main cell was tested by our DFT code's search for lower electronic states. A charged cell is corrected to a lone defect by our own form of the dielectric-slab correction (after Komsa and others, Phys. Rev. X 4, 031044), with r²SCAN+rVV10's static polarisabilities and the far atoms' potentials.", "lab_check_and_known_error": "This kind missed its lab check for levels, sites and ionisation energies, and passed it for the type of doping. The levels were measured by tunnelling in Mo and W dichalcogenides on substrates, while these sheets are free, and are themselves uncertain by 0.1 to 0.35 eV. With spin–orbit shifts added, HSE06's one-electron levels missed 21 measured depths by 0.30 eV on average (14% of the gap, against a mark of 10%), mostly by being shallower, and ordered 87% of clearly different pairs rightly. Its charge transition levels missed 12 by 0.29 eV (15%), the screened hybrid's by 0.27 (14%), and both ordered only 55% rightly. HSE06 had the measured type of doping in 24 of 26 cases, and the site, shape or spin in 10 of 14, some of them measured on thicker crystals, and two hosts' ionisation energies missed by 3% on average. Before doubtful measurements were set aside those were 25 of 29, 10 of 15 and, for three hosts, 6%. No formation energy was checked against a measurement. In r²SCAN+rVV10, and mostly in Mo and W dichalcogenides, a cell about twice as large moved formation energies and levels by 0.02 eV on average (under 1% of the mean energy or gap), though a shallow carrier's can move by 0.2. In that functional VASP repeated 49 formation energies to 0.02 eV on average (0.7% of their mean size), and 99 levels to under 0.01 eV (0.3% of the gap). In 59 cases from across this kind, a search with three times the starts found an HSE06 state that was over 0.1 eV lower (4% of a typical gap) at 10 of 195 charges, by up to 0.85 eV, though at none in a Mo or W dichalcogenide.", "definitions": "A defect counts as named while its guests stay near their sites and no other atom leaves its own by most of a bond. Other defects of the same atoms, such as swaps, weren't searched in full. Charge transition levels are thermodynamic, between the lowest shapes and spins found at each charge, and include the weakly screened energy of charging a sheet in vacuum. Of the band gaps, only the screened hybrid's and G₀W₀'s have that energy too, so a level just beyond another method's edge (a negative depth) can be inside a free sheet's gap. The screened hybrid's depths can be a few tenths of an eV too large, as its gap is mostly wider than G₀W₀'s and lacks spin–orbit coupling. A substrate or a dielectric would narrow the gap, and make donors and acceptors shallower. A carrier spreads over the cell if its mean weight on the outer half of the atoms is over 60% of that on all. A charge that is only such a carrier isn't counted, and a method that doesn't hold a charge has no value for its levels. A defect that is positive at mid-gap acts as a donor, and one that is negative as an acceptor, while a neutral one may still be a deep trap. There two charges are given where a level lies within 0.1 eV, and a neutral defect's spread carrier counts as given up. The screening length is 2π times the in-plane polarisability. One-electron levels are Kohn–Sham eigenvalues above that method's valence band, aligned by the far atoms with no charge correction. They're among the ten bands on either side of the last filled one, less those that spread over the cell. Without spin or spin–orbit coupling each holds two electrons. HSE06's solid reservoirs have r²SCAN+rVV10's cells, which are scaled to its own minimum unless they hold layers, chains or molecules. In a limit that is rich in one of the host's elements, the monolayer sets the other's, and no further compound is considered. A method in which the monolayer is unstable against its elements has no such limits. Heights count from the bent sheet, and nearest atoms are in Å from the defect's middle, with z along the normal. Moments are Hirshfeld's. A small v is a vacancy.", "notes": [], "host_values": {"lattice_constants_Å": {"HSE06": [3.792], "r²SCAN+rVV10": [3.793], "rev-vdW-DF2": [3.777]}, "bonds_in_HSE06_Å": {"Zr–Se": [2.69]}, "band_gap_eV": {"HSE06": 1.21, "screened hybrid": 1.82, "r²SCAN+rVV10": 0.84, "rev-vdW-DF2": 0.46, "r²SCAN+rVV10 with spin–orbit coupling": 0.69, "G₀W₀ from r²SCAN, on HSE06's structure": 1.74}, "valence_band_from_the_vacuum_eV": {"HSE06": -6.18, "screened hybrid": -6.5, "r²SCAN+rVV10": -5.99, "rev-vdW-DF2": -5.76, "r²SCAN+rVV10 with spin–orbit coupling": -5.83}, "static_screening_length_in_r²SCAN+rVV10_Å": 169.1, "carriers_trapped_by_the_perfect_sheet": {"about": "In the same cells and methods, the sheet with no defect was searched for a pair of holes or of electrons that traps itself, from joined atoms and broken bonds, and in HSE06 for a single carrier, from a few distortions. A positive depth means that they are lower trapped than in the band, and a negative one that the state is metastable. No barrier to trapping was calculated, and none of this was checked against a measurement.", "states": [{"carriers": "two holes", "structure_in_HSE06": "Of the host's atoms, these have drawn together: Se–Se from 3.79 to 2.39 Å. Of the host's atoms, these have drawn apart: Se–Zr from 2.69 to 3.69 Å (×2). The sheet bends by 0.3 Å across the cell.", "transition": "(+2/0)", "above_the_valence_band_eV": {"HSE06": -0.48, "screened hybrid": -0.25, "r²SCAN+rVV10": -0.73}}]}, "formation_energy_eV_per_formula_unit": {"HSE06": -4.71, "r²SCAN+rVV10": -4.49, "rev-vdW-DF2": -3.9}}, "formation_energy_when_neutral_eV": {"caution": "Some of these results are doubtful; see the notes after them.", "from hcp Zr": {"HSE06": 6.48, "r²SCAN+rVV10": 6.61, "rev-vdW-DF2": 5.84}, "Zr-rich": {"HSE06": 6.48, "r²SCAN+rVV10": 6.61, "rev-vdW-DF2": 5.84}, "Se-rich": {"HSE06": 1.77, "r²SCAN+rVV10": 2.12, "rev-vdW-DF2": 1.95}, "notes_on_the_results": {"caution": ["The defect overlaps its images, so this value depends on the cell's size. In r²SCAN+rVV10 it moves by +0.15 eV from Γ to the zone's boundary. The defect bends or strains the whole cell, so its energies depend on the cell's size, and a substrate would change them."]}}, "charge_with_the_Fermi_level_at_mid_gap": {"HSE06": "0", "screened hybrid": "0", "r²SCAN+rVV10": "0", "rev-vdW-DF2": "0"}, "charges_stable_within_the_gap": {"HSE06": [0, -2], "screened hybrid": [2, 0, -2]}, "charge_transition_levels": [{"transition": "(+2/+1)", "caution": "Some of these results are doubtful; see the notes after them.", "from_the_vacuum_eV": {"HSE06": -6.01, "screened hybrid": -6.14}, "above_the_valence_band_eV": {"HSE06": 0.17, "screened hybrid": 0.35}, "below_the_conduction_band_eV": {"HSE06": 1.03, "screened hybrid": 1.47}, "notes_on_the_results": {"caution": ["At the charge +1 the carrier is lower when spread over the cell in HSE06, where a higher state that holds it is counted. In HSE06 the charge +1 is never the lowest (negative U)."]}}, {"transition": "(+1/0)", "caution": "Some of these results are doubtful; see the notes after them.", "from_the_vacuum_eV": {"HSE06": -6.4, "screened hybrid": -6.44}, "above_the_valence_band_eV": {"HSE06": -0.22, "screened hybrid": 0.06}, "below_the_conduction_band_eV": {"HSE06": 1.43, "screened hybrid": 1.76}, "notes_on_the_results": {"caution": ["At the charge +1 the carrier is lower when spread over the cell in HSE06, where a higher state that holds it is counted. In HSE06 the charge +1 is never the lowest (negative U)."]}}, {"transition": "(0/-1)", "caution": "Some of these results are doubtful; see the notes after them.", "from_the_vacuum_eV": {"HSE06": -4.96, "screened hybrid": -5.11, "r²SCAN+rVV10": -5.14, "rev-vdW-DF2": -5.21, "r²SCAN+rVV10 with spin–orbit coupling": -5.15}, "above_the_valence_band_eV": {"HSE06": 1.22, "screened hybrid": 1.39, "r²SCAN+rVV10": 0.85, "rev-vdW-DF2": 0.55, "r²SCAN+rVV10 with spin–orbit coupling": 0.68}, "below_the_conduction_band_eV": {"HSE06": -0.01, "screened hybrid": 0.43, "r²SCAN+rVV10": -0.01, "rev-vdW-DF2": -0.09, "r²SCAN+rVV10 with spin–orbit coupling": 0.0}, "notes_on_the_results": {"caution": ["In rev-vdW-DF2 a carrier spreads over the cell, unlike in HSE06. In HSE06 the charge -1 is never the lowest (negative U)."]}}, {"transition": "(-1/-2)", "caution": "Some of these results are doubtful; see the notes after them.", "from_the_vacuum_eV": {"HSE06": -5.44, "screened hybrid": -5.48, "r²SCAN+rVV10": -5.44, "rev-vdW-DF2": -5.37, "r²SCAN+rVV10 with spin–orbit coupling": -5.43}, "above_the_valence_band_eV": {"HSE06": 0.74, "screened hybrid": 1.02, "r²SCAN+rVV10": 0.55, "rev-vdW-DF2": 0.39, "r²SCAN+rVV10 with spin–orbit coupling": 0.4}, "below_the_conduction_band_eV": {"HSE06": 0.47, "screened hybrid": 0.81, "r²SCAN+rVV10": 0.29, "rev-vdW-DF2": 0.06, "r²SCAN+rVV10 with spin–orbit coupling": 0.28}, "notes_on_the_results": {"caution": ["In rev-vdW-DF2 a carrier spreads over the cell, unlike in HSE06. In HSE06 the charge -1 is never the lowest (negative U)."]}}, {"transition": "(+2/0)", "from_the_vacuum_eV": {"HSE06": -6.2, "screened hybrid": -6.29, "r²SCAN+rVV10": -6.26, "rev-vdW-DF2": -6.16, "r²SCAN+rVV10 with spin–orbit coupling": -6.26}, "above_the_valence_band_eV": {"HSE06": -0.03, "screened hybrid": 0.21, "r²SCAN+rVV10": -0.27, "rev-vdW-DF2": -0.4, "r²SCAN+rVV10 with spin–orbit coupling": -0.42}, "below_the_conduction_band_eV": {"HSE06": 1.23, "screened hybrid": 1.62, "r²SCAN+rVV10": 1.11, "rev-vdW-DF2": 0.86, "r²SCAN+rVV10 with spin–orbit coupling": 1.11}}, {"transition": "(0/-2)", "from_the_vacuum_eV": {"HSE06": -5.2, "screened hybrid": -5.29, "r²SCAN+rVV10": -5.29, "rev-vdW-DF2": -5.29, "r²SCAN+rVV10 with spin–orbit coupling": -5.29}, "above_the_valence_band_eV": {"HSE06": 0.98, "screened hybrid": 1.2, "r²SCAN+rVV10": 0.7, "rev-vdW-DF2": 0.47, "r²SCAN+rVV10 with spin–orbit coupling": 0.54}, "below_the_conduction_band_eV": {"HSE06": 0.23, "screened hybrid": 0.62, "r²SCAN+rVV10": 0.14, "rev-vdW-DF2": -0.01, "r²SCAN+rVV10 with spin–orbit coupling": 0.14}}], "agreement_of_the_methods": "HSE06, r²SCAN+rVV10 and rev-vdW-DF2 agree on the sign of the formation energy from the elements, and span 0.77 eV, or 12% of the largest. HSE06, screened hybrid, r²SCAN+rVV10 and rev-vdW-DF2 agree on its charge at mid-gap. From the vacuum, the 2 functionals' (+2/+1) levels span 0.13 eV, or 11% of HSE06's gap. From the vacuum, the 2 functionals' (+1/0) levels span 0.04 eV, or 3% of HSE06's gap. From the vacuum, the 4 functionals' (0/-1) levels span 0.25 eV, or 21% of HSE06's gap. From the vacuum, the 4 functionals' (-1/-2) levels span 0.11 eV, or 9% of HSE06's gap. From the vacuum, the 4 functionals' (+2/0) levels span 0.13 eV, or 11% of HSE06's gap. From the vacuum, the 4 functionals' (0/-2) levels span 0.09 eV, or 7% of HSE06's gap.", "states": [{"charge": 2, "method": "HSE06", "net_spin_μB": 0, "structure": "One Se lies 0.18 Å along the normal and 1.26 Å sideways from a site of Zr, with 2 Se at 2.36 and 2.39 Å and 2 Zr at 2.96 and 3.19 Å. From it, that site's other neighbours are 3 Se at 3.18, 3.27 and 3.68 Å. A site of Se is empty, and around it Zr–Zr is 4.07 Å, against 3.79 Å in the perfect sheet. Those two sites are 2.68 Å apart. Of the host's atoms, these have drawn together: Se–Se from 3.82 to 2.40 Å. The sheet bends by 0.4 Å across the cell.", "Bader_charges_e": ["Se -0.14"], "one_electron_levels_in_the_gap_eV": {"HSE06": [], "r²SCAN+rVV10 with spin–orbit coupling": []}, "charge_correction_eV": 1.65, "nearest_atoms": ["Se 0.03 0.15 0.28", "Se -1.20 -2.48 -1.03", "Se -2.54 -1.79 0.84", "Se -1.00 1.71 1.72", "Se 0.89 -1.45 1.84", "Zr 1.07 2.91 0.45", "Se -2.89 0.63 -1.91", "Zr 3.12 -0.61 0.56", "Se 2.70 -2.56 -1.21", "Se -0.68 3.66 -1.43", "Se 2.94 1.69 1.93", "Se 4.64 0.50 -1.25", "Se 2.86 3.69 -1.31", "Zr -2.89 2.60 -0.31", "Zr -4.71 -0.59 -0.55", "Zr 0.87 -3.96 0.24", "Zr -3.08 -4.19 -0.15"], "next_states_found": [{"higher_by_eV": {"HSE06": 0.07}, "net_spin_μB": 0, "structure": "One Se lies 0.34 Å along the normal and 1.25 Å sideways from a site of Zr, with 2 Se at 2.35 and 2.40 Å and 2 Zr at 2.84 and 3.36 Å. From it, that site's other neighbours are 3 Se at 3.22, 3.28 and 3.71 Å. A site of Se is empty, and around it Zr–Zr is 4.45 Å, against 3.79 Å in the perfect sheet. Those two sites are 2.69 Å apart. Of the host's atoms, these have drawn together: Se–Se from 3.82 to 2.40 Å. The sheet bends by 0.4 Å across the cell."}]}, {"charge": 1, "method": "HSE06", "net_spin_μB": 1, "structure": "A site of Zr is empty, and around it Se–Se is 2.38 (×2), 3.30, 3.45, 3.71 (×2), 3.75 (×2), 3.80 (×2) and 3.87 (×2) Å, against 3.79 and 3.82 Å in the perfect sheet. Of the host's atoms, these have drawn together: Se–Se from 3.82 to 2.38 Å and Se–Se from 3.82 to 2.39 Å. The sheet bends by 0.4 Å across the cell.", "largest_moments_μB": ["Se 0.56", "Se 0.05", "Se 0.05", "Se 0.05"], "one_electron_levels_in_the_gap_eV": {"HSE06": ["0.37: down, empty, 88% on Se, 12% on Zr"]}, "charge_correction_eV": 0.4, "nearest_atoms": ["Se -0.18 -1.80 -0.84", "Se 1.48 1.06 -0.86", "Se 0.17 1.88 0.95", "Se -1.56 -1.09 0.97", "Se 2.10 -1.21 2.00", "Se -2.06 1.19 -2.12", "Zr -3.72 0.02 -0.57", "Zr -1.88 3.21 -0.56", "Zr 1.88 -3.31 0.37", "Zr 3.81 0.03 0.36", "Zr 2.04 3.54 -0.01", "Zr -2.05 -3.54 -0.01"]}, {"charge": 0, "method": "HSE06", "net_spin_μB": 0, "structure": "A site of Zr is empty, and around it Se–Se is 2.39 (×2), 3.40 (×2) and 3.84 (×8) Å, against 3.79 and 3.82 Å in the perfect sheet. Of the host's atoms, these have drawn together: Se–Se from 3.82 to 2.39 Å (×2). The sheet bends by 0.6 Å across the cell.", "one_electron_levels_in_the_gap_eV": {"HSE06": [], "r²SCAN+rVV10 with spin–orbit coupling": []}, "nearest_atoms": ["Se 0.15 1.88 0.87", "Se 1.55 1.06 -0.87", "Se -1.55 -1.07 0.87", "Se -0.15 -1.88 -0.87", "Se -2.04 1.18 -2.21", "Se 2.04 -1.18 2.22", "Zr -1.86 3.20 -0.67", "Zr 3.70 -0.01 0.67", "Zr 1.86 -3.20 0.67", "Zr -3.71 0.01 -0.67", "Zr 2.04 3.53 0.00", "Zr -2.04 -3.53 0.00"], "next_states_found": [{"higher_by_eV": {"HSE06": 1.06}, "net_spin_μB": 2, "structure": "A site of Zr is empty, and around it Se–Se is 2.38, 3.45, 3.54 (×2), 3.74 (×3), 3.76, 4.00 (×2), 4.04 and 4.06 Å, against 3.79 and 3.82 Å in the perfect sheet. Of the host's atoms, these have drawn together: Se–Se from 3.82 to 2.38 Å. The sheet bends by 0.5 Å across the cell."}]}, {"charge": -1, "method": "HSE06", "net_spin_μB": 1, "structure": "A site of Zr is empty, and around it Se–Se is 2.37, 3.44, 3.54 (×2), 3.74 (×4), 4.01 (×2) and 4.05 (×2) Å, against 3.79 and 3.82 Å in the perfect sheet. Of the host's atoms, these have drawn together: Se–Se from 3.82 to 2.37 Å. The sheet bends by 0.5 Å across the cell.", "largest_moments_μB": ["Se 0.44", "Se 0.41"], "one_electron_levels_in_the_gap_eV": {"HSE06": ["0.82: down, empty, 82% on Se, 18% on Zr"], "r²SCAN+rVV10 with spin–orbit coupling": ["0.17: empty"]}, "charge_correction_eV": 0.42, "nearest_atoms": ["Se 0.13 1.78 0.89", "Se 1.49 1.01 -0.90", "Se 0.07 -2.20 -1.28", "Se -1.96 -1.05 1.26", "Se 2.02 -1.22 2.08", "Se -2.06 1.15 -2.09", "Zr 1.84 -3.20 0.45", "Zr -3.69 0.00 -0.48", "Zr 3.71 -0.05 0.58", "Zr -1.90 3.19 -0.58", "Zr -1.89 -3.28 -0.03", "Zr 2.01 3.48 0.01"]}, {"charge": -2, "method": "HSE06", "net_spin_μB": 0, "structure": "A site of Zr is empty, and around it Se–Se is 2.38, 3.69 (×2), 3.71 (×4), 3.89, 4.10 (×2) and 4.14 (×2) Å, against 3.79 and 3.82 Å in the perfect sheet. Of the host's atoms, these have drawn together: Se–Se from 3.82 to 2.38 Å. The sheet bends by 0.3 Å across the cell.", "one_electron_levels_in_the_gap_eV": {"HSE06": [], "r²SCAN+rVV10 with spin–orbit coupling": []}, "charge_correction_eV": 1.69, "nearest_atoms": ["Se 1.46 1.02 -0.92", "Se 0.15 1.77 0.92", "Se 0.08 -2.35 -1.49", "Se -2.08 -1.11 1.49", "Se -2.11 1.12 -1.95", "Se 2.03 -1.27 1.95", "Zr -1.83 -3.18 0.00", "Zr 1.80 -3.20 0.19", "Zr -3.67 -0.04 -0.19", "Zr -1.91 3.16 -0.50", "Zr 3.69 -0.07 0.50", "Zr 2.00 3.46 0.00"]}], "lowest_neutral_shapes_of_the_search": [{"method": "r²SCAN+rVV10, roughly, in the small cell", "above_the_lowest_eV": 0.0, "net_spin_μB": 0, "structure": "A site of Zr is empty, and around it Se–Se is 2.41 (×2), 3.34 (×2) and 3.80 (×8) Å, against 3.79 and 3.82 Å in the perfect sheet. Of the host's atoms, these have drawn together: Se–Se from 3.82 to 2.41 Å (×2). The sheet bends by 0.4 Å across the cell."}, {"method": "r²SCAN+rVV10, roughly, in the small cell", "above_the_lowest_eV": 0.4, "net_spin_μB": 0, "structure": "A site of Zr is empty, and around it Se–Se is 2.40, 3.49, 3.68, 3.75 (×2), 3.80, 3.86, 3.89, 3.97, 4.07, 4.37 and 4.79 Å, against 3.79 and 3.82 Å in the perfect sheet. Of the host's atoms, these have drawn together: Se–Se from 3.82 to 2.40 Å and Se–Se from 3.79 to 2.41 Å. Of the host's atoms, these have drawn apart: Se–Zr from 2.69 to 3.54 Å. The sheet bends by 0.3 Å across the cell."}], "run_times": ["r²SCAN+rVV10 single point in our DFT code (36 atoms): 15 s on 4 vCPUs (AMD EPYC).", "r²SCAN+rVV10 rough relaxations of the search, up to eight in turn, in our DFT code, 18 runs (35 atoms): 50 to 1,175 s each on 4 vCPUs (AMD EPYC, Intel Xeon).", "relaxations with a learned potential, and not DFT (35 atoms): 17 s on one shared H100.", "relaxations with the learned potential PET-MAD, and not DFT (35 atoms): 69 s on 16 vCPUs (Intel Xeon).", "r²SCAN+rVV10 single point in our DFT code, 6 runs (107 to 108 atoms): 42 to 98 s each on 16 vCPUs (AMD EPYC).", "r²SCAN+rVV10 relaxation in our DFT code, 12 runs (107 atoms): 130 to 646 s each on 16 vCPUs (AMD EPYC, AMD EPYC 9755, Intel Xeon).", "HSE06 single point in our DFT code (108 atoms): 16 s on one H200.", "HSE06 relaxation in our DFT code, 7 runs (107 atoms): 216 to 3,905 s each on 16 vCPUs (AMD EPYC, AMD EPYC 9755, Intel Xeon).", "HSE06 relaxation in our DFT code, 4 runs (107 atoms): 14 to 27 s each on one H200.", "HSE06 relaxation in our DFT code (107 atoms): 21 s on one H100.", "HSE06 search for a lower electronic state in our DFT code, 3 runs (107 atoms): 845 to 2,660 s each on 32 vCPUs (Intel Xeon).", "r²SCAN+rVV10 search for a lower electronic state in our DFT code, 4 runs (107 atoms): 212 to 279 s each on 16 vCPUs (AMD EPYC).", "screened hybrid single point in our DFT code (108 atoms): 32 s on one H200.", "screened hybrid single point with a search for a lower electronic state in our DFT code, 4 runs (107 atoms): 1,222 to 4,529 s each on 32 vCPUs (AMD EPYC, Intel Xeon).", "rev-vdW-DF2 single point in our DFT code (108 atoms): 57 s on 16 vCPUs (AMD EPYC).", "rev-vdW-DF2 relaxation with a search for a lower electronic state in our DFT code, 5 runs (107 atoms): 92 to 505 s each on 16 vCPUs (AMD EPYC, Intel Xeon).", "r²SCAN+rVV10 spin–orbit single point in our DFT code (108 atoms): 15 s on one H200.", "r²SCAN+rVV10 spin–orbit single point with a search for a lower electronic state in our DFT code, 2 runs (107 atoms): 804 to 838 s each on 32 vCPUs (Intel Xeon).", "HSE06 search for a lower electronic state in our DFT code (107 atoms): 49 s on one H200.", "screened hybrid single point with a search for a lower electronic state in our DFT code (107 atoms): 52 s on one H200.", "r²SCAN+rVV10 spin–orbit single point with a search for a lower electronic state in our DFT code, 2 runs (107 atoms): 20 to 31 s each on one H200.", "HSE06 search for a lower electronic state in our DFT code (107 atoms): 1,191 s on 16 vCPUs (AMD EPYC).", "HSE06 search for a lower electronic state in our DFT code, in which at least one calculation stopped for want of memory (107 atoms): 1,707 s on 16 vCPUs (Intel Xeon).", "HSE06 search for a lower electronic state in our DFT code (107 atoms): 701 s on 60 vCPUs (AMD EPYC)."]}